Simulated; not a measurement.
{"formula": "Hf2TiCu", "space_group": "P4/mmm", "property": "relaxed structure and formation energy", "method": {"name": "r²SCAN", "program": "dft", "known_error": "On alloys and other crystals with few anions or none in our tests, it missed measured formation enthalpies by 0.05 eV per atom and volumes by 1.5% on average. Its competing phases and elements may have used any of our builds. Put on one zero, their energies agreed within 0.13 meV per atom in nine of ten, but about one magnetic run in fifty ended in another state."}, "notes": ["A learned potential took the relaxation's first steps, and DFT finished it. No distortion of lower symmetry was looked for, except any that an order of spins or orbitals brings, so the crystal may be unstable against one.", "The values with spin–orbit coupling rest on a further run, with no atom moved. All the others leave it out.", "The hull is built from a list of measured and predicted phases of these elements, in the same method. Most of those were relaxed by a learned potential and then loosely by DFT, which in a few left the potential's cell as it was.", "In our tests the cohesive energies of 22 transition metals missed by 0.4 eV per atom on average, and a compound carries its elements' errors in proportion.", "The states at the Fermi level are averaged over about 0.1 eV.", "The formation energy is relative to hcp Hf, ω-Ti (lower in r²SCAN than its usual form) and fcc Cu.", "Our list of phases has no other structure of this formula, so none was compared."], "values": {"formation_energy_eV_per_atom": -0.057, "energy_above_hull_meV_per_atom": 58, "cohesive_energy_eV_per_atom": 5.38, "band_gap_eV": 0.0, "states_at_fermi_level_per_eV_per_atom": 0.75, "unenhanced_sommerfeld_coefficient_mJ_per_K2_per_mol_of_atoms": 1.76, "density_g_per_cm3": 10.69, "volume_Å3_per_atom": 18.2, "magnetic_order": "none", "formation_energy_with_spin_orbit_eV_per_atom": -0.063, "band_gap_with_spin_orbit_eV": 0.0, "states_at_fermi_level_with_spin_orbit_per_eV_per_atom": 0.66, "dimensions_of_bonding": 3, "is_polar": false, "nearest_neighbours_Å": {"Hf–Cu": 2.82, "Hf–Ti": 2.99}, "neighbours": {"Hf": "4 Cu at 2.82 Å, 4 Ti at 2.99 Å and 5 Hf (4 at 3.08 and 1 at 3.58 Å)", "Ti": "8 Hf at 2.99 Å and 4 Ti at 3.08 Å [cuboctahedron]", "Cu": "8 Hf at 2.82 Å and 4 Cu at 3.08 Å [cuboctahedron]"}, "shortest_distances_of_other_pairs_Å": {"Ti–Cu": 3.84}, "lowest_mixture_of_other_formulas": [{"formula": "Hf2Cu", "space_group": "I4/mmm", "share_of_atoms": 0.75, "formation_energy_eV_per_atom": -0.153, "structure_is_from": "the Materials Project"}, {"formula": "Ti", "share_of_atoms": 0.25}], "energy_above_that_mixture_meV_per_atom": 58}, "structure": {"cell": {"a": 3.077, "c": 7.685}, "sites": [["Hf", "2g", 0, 0, 0.2672], ["Ti", "1c", 0.5, 0.5, 0], ["Cu", "1d", 0.5, 0.5, 0.5]], "relaxed_in": "r²SCAN", "before_relaxation": {"source": "a calculated one from the Alexandria database", "space_group": "P4/mmm", "cell": {"a": 3.103, "c": 7.64}, "sites": [["Hf", "2g", 0, 0, 0.2644], ["Ti", "1c", 0.5, 0.5, 0], ["Cu", "1d", 0.5, 0.5, 0.5]]}}, "notes_on_the_results": {"notes": ["No lower state came from starting with parallel or opposed spins."]}, "run_times": {"relaxation_and_ground_state": ["The learned potential PET-MAD, first guess at the structure, which DFT may not use (4 atoms): 18 s on 4 vCPUs (Intel Xeon).", "r²SCAN single point, 11 runs: from 4 s (4 atoms, 432 k-points, light settings) to 38 s (8 atoms, 256 k-points, spin-polarised, light settings) on 4 vCPUs (AMD EPYC), summing to 2.6 min.", "r²SCAN relaxation (4 atoms, 576 k-points, 6 steps): 10 s on 4 vCPUs (AMD EPYC).", "r²SCAN relaxation (4 atoms, 2,700 k-points, 4 steps): 10 s on 16 vCPUs (AMD EPYC).", "r²SCAN single point with band energies (4 atoms, 588 k-points, bands at 270 k-points): 10 s on 4 vCPUs (AMD EPYC).", "r²SCAN single point with density of states (4 atoms, 2,000 k-points): 11 s on 4 vCPUs (AMD EPYC).", "r²SCAN+SOC single point with density of states (4 atoms, 2,000 k-points): 22 s on 16 vCPUs (AMD EPYC).", "Together these used 22 vCPU-minutes."]}}